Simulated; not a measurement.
{"formula": "Ag2PbIrCl8", "space_group": "P2/m", "property": "one free layer's structure and bands, and the energy to peel it off the crystal", "method": {"name": "r²SCAN+rVV10", "program": "dft", "known_error": "Layers with moments or a Hubbard U are all but untested against measurement, and in our tests of r²SCAN+rVV10 on others its exfoliation energies lay within the wide scatter of measurements for three crystals and 35% under the one measurement for a fourth, and of gapless layers only graphene has been compared, whose work function it put 0.3 eV too low."}, "notes": ["The layer's values leave out spin–orbit coupling.", "The free layer keeps the order of spins that it has within the crystal, and no other was tried.", "Without a Hubbard U, r²SCAN can turn an insulating oxide or halide with moments into a metal, so the real layer may have a gap.", "The shortest contact between the crystal's layers is Cl–Cl.", "The layer was relaxed with about 14 Å of vacuum between its images, keeping its symmetry, and wasn't tested for distortions or unstable vibrations. Its cell is converged to about 0.3% by its stress, with any steps made between relaxations in fixed cells.", "The space group and the ground state are the bulk crystal's, as are the sizes of the errors in the later notes, though their warnings about the method hold for the layer too.", "The remaining notes are on the crystal's structure and ground state.", "Without a U, r²SCAN+rVV10 can turn an insulating oxide or halide with moments into a metal.", "r²SCAN+rVV10 can give a metal moments that are too large, or that the real one lacks, and can choose the wrong order."], "caution": "The crystal's structure or ground state is in some doubt; see the notes after the results.", "values": {"exfoliation_energy_meV_per_Å2": 15.6, "exfoliation_energy_meV_per_atom": 69, "layer_band_gap_eV": 0.0, "layer_states_at_fermi_level_per_eV_per_atom": 0.58, "layer_work_function_eV": 6.71, "layer_magnetic_order": "ferromagnetic", "layer_net_moment_μB_per_formula_unit": 0.91, "layer_thickness_between_outermost_nuclei_Å": 3.04, "layer_strain_when_freed_percent": {"least": -1.4, "greatest": -0.3}, "layer_spacing_in_the_crystal_Å": 5.43, "shortest_contact_between_layers_Å": 3.47}, "structure": {"free_layer": {"layer_group_in_its_standard_setting": "p2/m11", "cell": {"a": 6.629, "b": 7.883, "gamma": 90.0}, "columns": ["element", "x", "y", "height_Å", "moment_within_its_sphere_μB"], "atoms": [["Ag", 0.0, 0.2574, 0.0, 0.12], ["Ag", 0.0, 0.7426, 0.0, 0.12], ["Pb", 0.5, 0.5, 0.0, 0.01], ["Ir", 0.5, 0.0, 0.0, 0.21], ["Cl", 0.8644, 0.5, -1.52, 0.07], ["Cl", 0.3677, 0.2046, -1.471, 0.01], ["Cl", 0.3677, 0.7954, -1.471, 0.01], ["Cl", 0.8027, 0.0, -1.168, 0.08], ["Cl", 0.1973, 0.0, 1.168, 0.08], ["Cl", 0.6323, 0.2046, 1.471, 0.01], ["Cl", 0.6323, 0.7954, 1.471, 0.01], ["Cl", 0.1356, 0.5, 1.52, 0.07]], "relaxed_in": "r²SCAN+rVV10"}, "bulk_crystal": {"cell": {"a": 5.891, "b": 7.994, "c": 6.649, "beta": 112.76}, "sites": [["Ag", "2i", 0, 0.2467, 0], ["Pb", "1c", 0, 0, 0.5], ["Ir", "1f", 0, 0.5, 0.5], ["Cl", "2m", 0.2748, 0, 0.2248], ["Cl", "2n", 0.2141, 0.5, 0.2723], ["Cl", "4o", 0.2646, 0.2959, 0.7231]], "relaxed_in": "r²SCAN+rVV10", "starting_structure": "a calculated one from the Alexandria database"}}, "ground_state": {"method": "r²SCAN+rVV10", "program": "dft", "energy_above_hull_meV_per_atom": 36, "magnetic_order": "ferromagnetic", "kind_of_order_is_decided_in_this_method": false}, "notes_on_the_results": {"notes": ["The remaining notes are on the crystal's structure and ground state.", "The magnetic order is undecided, since the lowest states are too close to rank with confidence.", "The ground state's Fermi level lies about 0.3 eV below a gap of about 1.7 eV, with 1 hole between them for every 12 atoms.", "Spin–orbit coupling takes the ground state's largest spin moment from 0.21 to 0.08 μB."]}, "run_times": {"this_property": ["r²SCAN+rVV10 single point, 13 runs (12 atoms, spin-polarised): from 24 s (63 k-points, cell with vacuum) to 2.9 min (756 k-points) on 16 vCPUs (Intel Xeon), summing to 22 min.", "r²SCAN+rVV10 relaxation in a fixed cell, 4 runs (12 atoms, 63 k-points, spin-polarised, cell with vacuum, 5 steps): 47 to 85 s each on 16 vCPUs (Intel Xeon), summing to 4.3 min.", "r²SCAN+rVV10 single point with band energies, 2 runs (12 atoms, 63 k-points, spin-polarised, cell with vacuum): 51 s (bands at 39 k-points) and 85 s (bands at 111 k-points) on 16 vCPUs (Intel Xeon).", "Together these used 7.5 vCPU-hours."]}}